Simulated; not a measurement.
{"formula": "CeCdAsN", "space_group": "P4/nmm", "property": "relaxed structure and formation energy", "method": {"name": "r²SCAN", "program": "dft", "known_error": "On compounds other than oxides and halides in our tests, it missed measured formation enthalpies by 0.06 eV per atom and volumes by 1.6% on average. Its competing phases and elements may have used any of our builds. Put on one zero, their energies agreed within 0.13 meV per atom in nine of ten, but about one magnetic run in fifty ended in another state."}, "notes": ["A learned potential took the relaxation's first steps, and DFT finished it. No distortion of lower symmetry was looked for, except any that an order of spins or orbitals brings, so the crystal may be unstable against one.", "The hull is built from a list of measured and predicted phases of these elements, in the same method. Most of those were relaxed by a learned potential and then loosely by DFT, which in a few left the potential's cell as it was.", "The formation energy is relative to fcc Ce, hcp Cd, black As (not its usual form) and N₂ molecules.", "Our list of phases has no other structure of this formula, so none was compared."], "caution": "Some of these results are doubtful; see the notes after them.", "values": {"formation_energy_eV_per_atom": -1.052, "energy_above_hull_meV_per_atom": 0, "cohesive_energy_eV_per_atom": 4.23, "band_gap_eV": 0.3, "gap_is_direct": false, "least_direct_gap_eV": 0.33, "density_g_per_cm3": 7.24, "volume_Å3_per_atom": 19.58, "magnetic_order": "none", "dimensions_of_bonding": 3, "is_polar": false, "nearest_neighbours_Å": {"Ce–N": 2.32, "Cd–As": 2.76}, "neighbours": {"Ce": "4 N at 2.32 Å, 4 As at 3.39 Å and 4 Ce at 3.60 Å [1 more As at 3.84 Å]", "Cd": "4 As at 2.76 Å and 4 Cd at 2.92 Å [CdAs₄ tetrahedron, angles 97 to 116°]", "As": "4 Cd at 2.76 Å and 4 Ce at 3.39 Å", "N": "4 Ce at 2.32 Å"}, "lowest_mixture_of_other_formulas": [{"formula": "Ce3AsN3", "space_group": "C2/m", "share_of_atoms": 0.583, "formation_energy_eV_per_atom": -1.615, "structure_is_from": "Alexandria"}, {"formula": "Cd3As2", "space_group": "I4_1/acd", "share_of_atoms": 0.417, "formation_energy_eV_per_atom": -0.182, "structure_is_from": "the Materials Project"}], "energy_above_that_mixture_meV_per_atom": -34}, "structure": {"origin_choice": 2, "cell": {"a": 4.122, "c": 9.219}, "sites": [["Ce", "2c", 0.25, 0.25, 0.3853], ["Cd", "2a", 0.75, 0.25, 0], ["As", "2c", 0.25, 0.25, 0.8017], ["N", "2b", 0.75, 0.25, 0.5]], "relaxed_in": "r²SCAN", "before_relaxation": {"source": "a calculated one, made by putting other elements into a structure from the Materials Project or the Crystallography Open Database and relaxing it with the learned potential PET-OMat", "space_group": "P4/nmm", "origin_choice": 2, "cell": {"a": 4.166, "c": 9.185}, "sites": [["Ce", "2c", 0.25, 0.25, 0.3865], ["Cd", "2a", 0.75, 0.25, 0], ["As", "2c", 0.25, 0.25, 0.7978], ["N", "2b", 0.75, 0.25, 0.5]]}}, "notes_on_the_results": {"notes": ["With a gap as narrow as this crystal's, r²SCAN can put the wrong valley lowest, as it does in Ge.", "Through its 4 As and 4 N, Ce shares faces with 4 Ce, edges with 4 Ce and 4 Cd, and corners with 4 Ce and 8 Cd. Through its 4 As, Cd shares edges with 4 Ce and 4 Cd, and corners with 8 Ce and 4 Cd (Cd–As–Cd 97°).", "No moments survive from a start with parallel spins.", "The band gap is indirect, from Γ to a point near k = (0.44, 0, 0.5). The least direct gap lies at Γ. Here k is in the reciprocal axes of the conventional cell.", "In r²SCAN, a gap as narrow as this crystal's is often half the real one, or less."]}, "run_times": {"relaxation_and_ground_state": ["The learned potential PET-MAD, first guess at the structure, which DFT may not use (8 atoms): 10 s on 4 vCPUs (AMD EPYC).", "r²SCAN single point, 4 runs (8 atoms): from 5 s (72 k-points, light settings) to 10 s (256 k-points) on 4 vCPUs (AMD EPYC), summing to 31 s.", "r²SCAN relaxation (8 atoms, 128 k-points, 5 steps): 9 s on 4 vCPUs (AMD EPYC).", "r²SCAN single point with band energies, 3 runs (8 atoms, 144 k-points): from 8 s (bands at 3 k-points) to 15 s (bands at 92 k-points) on 4 vCPUs (AMD EPYC), summing to 32 s.", "Together these used 5.5 vCPU-minutes."]}}